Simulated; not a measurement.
{"formula": "Sc8FeAl2", "space_group": "C2/m", "property": "magnetocrystalline anisotropy and orbital moments", "method": {"name": "r²SCAN with spin–orbit coupling, in the projected form, by second variation, summed by tetrahedra", "program": "dft", "known_error": "On 20 ferromagnetic metals in our tests, given their measured structures and orders, it had the measured easy direction for 16 and the anisotropy constant within a factor of two for 10, but another order can reverse its sign. r²SCAN has no unique form for spins that can tilt. On 60 random magnets with small cells, in the DFT code but with smearing, older PAW data and coarser k-meshes, the spin–orbit part in its multicollinear form, which we trust less, differed from the projected form's by a median of 21%, and had the other sign for 6. In the projected form, second variation came within 10% of self-consistent runs for 56 of the 58 of those that had both."}, "notes": ["The anisotropy is for 0 K, and includes the dipolar energy. We haven't tested the orbital moments against measurements.", "An element's sites are numbered as they come in the structure.", "The remaining notes are on the crystal's structure and ground state.", "r²SCAN puts the magnetic metals Cr, Fe and Co too low in energy beside many of their compounds, so one that has been made can seem unstable, most of all where that element is among its competing phases.", "r²SCAN can give a metal moments that are too large, or that the real one lacks, and can choose the wrong order."], "caution": "The crystal's structure or ground state is in some doubt; see the notes after the results.", "values": {"anisotropy_constant_MJ_per_m3": 0.039, "anisotropy_energy_meV_per_magnetic_atom": 0.058, "easy_axis": "[−0.10 0 1]", "hard_axis": "[1 0 0.94]", "direction_is_clear_of_the_k_point_error": true, "orbital_moments_μB": {"spins along [−0.10 0 1]": {"Sc1": -0.002, "Sc4": -0.002, "Fe": 0.035}, "spins along b": {"Sc1": -0.002, "Sc4": 0.0, "Fe": 0.033}}}, "structure": {"cell": {"a": 16.169, "b": 4.725, "c": 6.207, "beta": 96.48}, "sites": [["Sc", "4i", 0.0895, 0, 0.3913], ["Sc", "4i", 0.1597, 0, 0.9159], ["Sc", "4i", 0.2849, 0, 0.373], ["Sc", "4i", 0.4717, 0, 0.2208], ["Fe", "2a", 0, 0, 0], ["Al", "4i", 0.3406, 0, 0.8296]], "relaxed_in": "r²SCAN", "starting_structure": "a calculated one from the Alexandria database"}, "ground_state": {"method": "r²SCAN", "program": "dft", "energy_above_hull_meV_per_atom": 84, "magnetic_order": "ferrimagnetic", "kind_of_order_is_decided_in_this_method": false}, "notes_on_the_results": {"notes": ["Spin–orbit coupling is added to the collinear state by second variation. In r²SCAN the spin moments within atomic spheres are Sc1 −0.16, Sc2 −0.05, Sc3 −0.04, Sc4 −0.16, Fe 1.79 μB.", "The easiest direction is [−0.10 0 1]. Spins along b cost 0.058 meV per magnetic atom more, and along [1 0 0.94], the hardest, 0.088. The barrier between the first two is K = 0.0393 MJ/m³, to within about 0.0006 from the k-points and how they are summed.", "In meV per magnetic atom, the energy along b less that along [−0.10 0 1] is made of +0.060 from spin–orbit coupling in second variation with smearing, +0.001 from removing the smearing and −0.004 from the dipolar fields between the atoms (without a sample's shape). Half the change in each element's spin–orbit energy is Sc +0.006, Fe +0.053, Al +0.000. That splits what two elements cause together equally between them, and would add up to the first part if second order were exact.", "Orbital moments are means over a site's atoms, projected on orthogonalised (Löwdin) atomic orbitals, in second variation, and positive where parallel to the atom's spin.", "The dipolar part is summed over the spin density of the run without spin–orbit coupling. It leaves out each atom's field on itself, taking an atom to be all the points that lie nearest to it.", "In its projected form, r²SCAN sees the spin density only along the direction that is being tested, so a tilt of the spins away from that direction has no exchange field.", "The finest k-mesh has 1,536 points. The directions' energies are summed on it by tetrahedra, which have no smearing but converge more slowly with the k-mesh. The density, the spin and orbital moments and the elements' shares have a Gaussian smearing of 0.1 eV. The PAW data and the cutoff, of 561 eV, are the defaults of the DFT code.", "The remaining notes are on the crystal's structure and ground state.", "The magnetic order is undecided, since the lowest states are too close to rank with confidence."]}, "run_times": {"this_property": ["r²SCAN single point (11 atoms, 192 k-points, spin-polarised): 91 s on 8 vCPUs (Intel Xeon).", "NumPy and SciPy, dipolar sum over the spin density: 13 s on 8 vCPUs (Intel Xeon).", "r²SCAN single point with force-theorem magnetic anisotropy, continued from the converged state (11 atoms, 192 k-points, 1,536-point k-mesh for the non-self-consistent bands, spin-polarised): 10 min on 8 vCPUs (Intel Xeon).", "Together these used 97 vCPU-minutes."]}}